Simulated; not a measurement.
{"formula": "NaSn5Br12", "space_group": "C2/m", "property": "band gap", "method": {"name": "HSE06, without phonons or spin–orbit coupling", "program": "The DFT code, with its own PAW data", "known_error": "We have no test on such magnets, and in our tests on 44 magnetic insulators of 3d metals HSE06 missed the measured gap by 0.7 eV on average."}, "notes": ["HSE06 with spin–orbit coupling isn't set up here for magnets.", "Spin–orbit coupling, which is left out, may change this gap.", "The remaining notes are on the crystal's structure and ground state.", "Without a U, r²SCAN+rVV10 can turn an insulating oxide or halide with moments into a metal.", "r²SCAN+rVV10 can give a metal moments that are too large, or that the real one lacks, and can choose the wrong order."], "caution": "The crystal's structure or ground state is in some doubt; see the notes after the results.", "values": {"band_gap_eV": 0.2, "gap_type": null, "least_direct_gap_eV": null, "band_gap_with_spin_orbit_eV": null, "sizes_of_the_largest_moments_within_atomic_spheres_μB": {"Sn": 0.23, "Br": 0.11}}, "structure": {"cell": {"a": 7.316, "b": 12.752, "c": 12.832, "beta": 100.79}, "sites": [["Na", "2a", 0, 0, 0], ["Sn", "2d", 0, 0.5, 0.5], ["Sn", "4g", 0, 0.3322, 0], ["Sn", "4h", 0, 0.1664, 0.5], ["Br", "4i", 0.1213, 0, 0.3635], ["Br", "4i", 0.3028, 0, 0.8752], ["Br", "8j", 0.1212, 0.3331, 0.3649], ["Br", "8j", 0.2113, 0.1687, 0.1267]], "relaxed_in": "r²SCAN+rVV10", "starting_structure": "a calculated one from the Alexandria database"}, "ground_state": {"method": "r²SCAN+rVV10", "program": "dft", "energy_above_hull_meV_per_atom": 71, "band_gap_eV": 0.0, "band_gap_with_spin_orbit_eV": 0.0, "magnetic_order": "ferromagnetic", "kind_of_order_is_decided_in_this_method": false}, "notes_on_the_results": {"notes": ["By itself the majority spin has a gap of 2.57 eV, and the minority spin one of 0.20.", "The band edges were sought over the whole zone, but the least direct gap wasn't.", "HSE06's state is the lowest that the DFT code found in a search among other orbitals, spin states and valences, in the ground state's cell and magnetic order.", "It lies 1.3 meV per atom below the state that HSE06 reaches without a search, which over the whole zone has no gap, or one under 0.05 eV.", "So the result hangs on a very small difference in energy.", "Atoms of Sn whose moments are alike in size in r²SCAN+rVV10, at about 0.11 μB, have from 0.01 to 0.23 μB in it.", "Its electrons have less symmetry than the structure, which wasn't relaxed in that state.", "A distortion would probably widen the gap.", "The search can miss a lower state, and doesn't try orders of the charges or orbitals that need a larger cell.", "The gap is from a k-mesh of 30 points, and changes by under 1% on one of 84.", "The remaining notes are on the crystal's structure and ground state.", "The magnetic order is undecided, since the lowest states are too close to rank with confidence.", "The ground state's Fermi level lies about 0.2 eV below a gap of about 1.9 eV, with 1 hole between them for every 18 atoms."]}, "run_times": {"this_property": ["HSE06 single point (18 atoms, 30 k-points, spin-polarised): 54 s on 16 vCPUs (Intel Xeon).", "HSE06 search for a lower state of the electrons (18 atoms, 30 k-points, spin-polarised): 9.2 min on 16 vCPUs (Intel Xeon).", "HSE06 single point with a search for the band edges (18 atoms, 30 k-points, spin-polarised): 48 s on 16 vCPUs (Intel Xeon).", "HSE06 single point with a search for the band edges, on a denser k-mesh (18 atoms, 84 k-points, spin-polarised): 2.6 min on 16 vCPUs (Intel Xeon).", "HSE06 single point, repeated for the band edges of the state without a search (18 atoms, 30 k-points, spin-polarised): 82 s on 16 vCPUs (Intel Xeon).", "HSE06 single point for the band edges of the state without a search (18 atoms, 30 k-points, spin-polarised): 84 s on 16 vCPUs (Intel Xeon).", "Together these used 4.3 vCPU-hours."]}}